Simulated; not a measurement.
{"series": "Ions by the loss of I from InH₃₋ₙIₙ, in the gas", "what_changes": "the number of H ligands that I replaces, n", "about": "These values are gathered from the members' own records, and the series may have further members that aren't given here. A pair of members is compared in the methods that have both. The methods disagree on it if two put it in opposite orders, each by more than any stated margin, and it's otherwise too close to tell if one is within that margin. Signs are counted likewise. A percentage is null where the mean size is within the margin. Agreement between methods doesn't show that they're right.", "quantities": [{"quantity": "the threshold at 0 K of dissociative attachment, with the electron on what is lost, in eV", "methods_and_checks": ["A threshold is the least energy that an electron has to bring for the parts at rest, with no barrier or resonance calculated, and a negative one means that the step gives out energy. Single points in PySCF, in a triple-zeta basis with diffuse functions (quadruple zeta for CCSD(T)), on ωB97X-D3(BJ) structures, with a shared spin–orbit shift and, unless the value is vertical, zero-point energy. A member may never have been made. Each ion has the lowest form that any start reached. Other isomers weren't searched for, and may lie lower. Thresholds of attachment aren't checked against measurements."], "members": [{"member": "e⁻ + InH2I → InH2 + I⁻", "ωB97M-V": 0.08, "PBE0-D3(BJ)": 0.09, "r²SCAN-D4": 0.03, "B2GP-PLYP-D3(BJ)": 0.19, "CCSD(T)": 0.09}, {"member": "e⁻ + InHI2 → InHI + I⁻", "ωB97M-V": -0.18, "PBE0-D3(BJ)": -0.18, "r²SCAN-D4": -0.26, "B2GP-PLYP-D3(BJ)": -0.09, "CCSD(T)": -0.17}, {"member": "e⁻ + InI3 → InI2 + I⁻", "ωB97M-V": -0.43, "PBE0-D3(BJ)": -0.43, "r²SCAN-D4": -0.51, "B2GP-PLYP-D3(BJ)": -0.35, "CCSD(T)": -0.41}], "agreement": {"margin": 0.05, "all methods": {"on_each_member's_sign": {"agree": 2, "disagree": 0, "too_close_to_tell": 1}, "on_each_pair's_order": {"agree": 3, "disagree": 0}}, "PBE0-D3(BJ) against ωB97M-V": {"on_each_member's_sign": {"agree": 3, "disagree": 0}, "on_each_pair's_order": {"agree": 3, "disagree": 0}, "mean_difference": 0.00333, "mean_absolute_difference_as_percent_of_the_mean_size": 1.4, "mean_absolute_difference_in_changes_between_members_as_percent_of_their_mean_size": 2.0}, "r²SCAN-D4 against ωB97M-V": {"on_each_member's_sign": {"agree": 2, "disagree": 0, "too_close_to_tell": 1}, "on_each_pair's_order": {"agree": 3, "disagree": 0}, "mean_difference": -0.07, "mean_absolute_difference_as_percent_of_the_mean_size": 30.4, "mean_absolute_difference_in_changes_between_members_as_percent_of_their_mean_size": 5.9}, "B2GP-PLYP-D3(BJ) against ωB97M-V": {"on_each_member's_sign": {"agree": 3, "disagree": 0}, "on_each_pair's_order": {"agree": 3, "disagree": 0}, "mean_difference": 0.0933, "mean_absolute_difference_as_percent_of_the_mean_size": 40.6, "mean_absolute_difference_in_changes_between_members_as_percent_of_their_mean_size": 5.9}, "CCSD(T) against ωB97M-V": {"on_each_member's_sign": {"agree": 3, "disagree": 0}, "on_each_pair's_order": {"agree": 3, "disagree": 0}, "mean_difference": 0.0133, "mean_absolute_difference_as_percent_of_the_mean_size": 5.8, "mean_absolute_difference_in_changes_between_members_as_percent_of_their_mean_size": 2.0}}}, {"quantity": "the threshold at 0 K of dissociative ionisation, in eV", "methods_and_checks": ["A threshold is the least energy that an electron has to bring for the parts at rest, with no barrier or resonance calculated, and a negative one means that the step gives out energy. Single points in PySCF, in a triple-zeta basis with diffuse functions (quadruple zeta for CCSD(T)), on ωB97X-D3(BJ) structures, with a shared spin–orbit shift and, unless the value is vertical, zero-point energy. A member may never have been made. Each ion has the lowest form that any start reached. Other isomers weren't searched for, and may lie lower. The check that follows covers only the members that are marked as within it. On 16 measured thresholds of dissociative ionisation (of halomethanes, three hydrides and three carbonyls), ωB97M-V is off by a mean of 0.25 eV (2.1%), which passes the limit of 3% that was set beforehand, as do its trends."], "members": [{"member": "e⁻ + InH2I → InH2⁺ + I + 2 e⁻", "ωB97M-V": 9.66, "PBE0-D3(BJ)": 9.77, "r²SCAN-D4": 9.83, "B2GP-PLYP-D3(BJ)": 9.75, "CCSD(T)": 9.71}, {"member": "e⁻ + InHI2 → InHI⁺ + I + 2 e⁻", "ωB97M-V": 9.79, "PBE0-D3(BJ)": 9.87, "r²SCAN-D4": 9.91, "B2GP-PLYP-D3(BJ)": 9.84, "CCSD(T)": 9.81}, {"member": "e⁻ + InI3 → InI2⁺ + I + 2 e⁻", "ωB97M-V": 9.89, "PBE0-D3(BJ)": 9.95, "r²SCAN-D4": 9.98, "B2GP-PLYP-D3(BJ)": 9.9, "CCSD(T)": 9.9}], "agreement": {"margin": 0.05, "all methods": {"on_each_member's_sign": {"agree": 3, "disagree": 0}, "on_each_pair's_order": {"agree": 3, "disagree": 0}}, "PBE0-D3(BJ) against ωB97M-V": {"on_each_member's_sign": {"agree": 3, "disagree": 0}, "on_each_pair's_order": {"agree": 3, "disagree": 0}, "mean_difference": 0.0833, "mean_absolute_difference_as_percent_of_the_mean_size": 0.9, "mean_absolute_difference_in_changes_between_members_as_percent_of_their_mean_size": 21.7}, "r²SCAN-D4 against ωB97M-V": {"on_each_member's_sign": {"agree": 3, "disagree": 0}, "on_each_pair's_order": {"agree": 3, "disagree": 0}, "mean_difference": 0.127, "mean_absolute_difference_as_percent_of_the_mean_size": 1.3, "mean_absolute_difference_in_changes_between_members_as_percent_of_their_mean_size": 34.8}, "B2GP-PLYP-D3(BJ) against ωB97M-V": {"on_each_member's_sign": {"agree": 3, "disagree": 0}, "on_each_pair's_order": {"agree": 3, "disagree": 0}, "mean_difference": 0.05, "mean_absolute_difference_as_percent_of_the_mean_size": 0.5, "mean_absolute_difference_in_changes_between_members_as_percent_of_their_mean_size": 34.8}, "CCSD(T) against ωB97M-V": {"on_each_member's_sign": {"agree": 3, "disagree": 0}, "on_each_pair's_order": {"agree": 3, "disagree": 0}, "mean_difference": 0.0267, "mean_absolute_difference_as_percent_of_the_mean_size": 0.3, "mean_absolute_difference_in_changes_between_members_as_percent_of_their_mean_size": 17.4}}}, {"quantity": "the threshold at 0 K of dissociative attachment, with the electron on what remains, in eV", "methods_and_checks": ["A threshold is the least energy that an electron has to bring for the parts at rest, with no barrier or resonance calculated, and a negative one means that the step gives out energy. Single points in PySCF, in a triple-zeta basis with diffuse functions (quadruple zeta for CCSD(T)), on ωB97X-D3(BJ) structures, with a shared spin–orbit shift and, unless the value is vertical, zero-point energy. A member may never have been made. Each ion has the lowest form that any start reached. Other isomers weren't searched for, and may lie lower. Thresholds of attachment aren't checked against measurements."], "members": [{"member": "e⁻ + InH2I → InH2⁻ + I", "ωB97M-V": 1.64, "PBE0-D3(BJ)": 1.75, "r²SCAN-D4": 1.72, "B2GP-PLYP-D3(BJ)": 1.78, "CCSD(T)": 1.62}, {"member": "e⁻ + InHI2 → InHI⁻ + I", "ωB97M-V": 0.42, "PBE0-D3(BJ)": 0.55, "r²SCAN-D4": 0.53, "B2GP-PLYP-D3(BJ)": 0.53, "CCSD(T)": 0.41}, {"member": "e⁻ + InI3 → InI2⁻ + I", "ωB97M-V": -0.79, "PBE0-D3(BJ)": -0.65, "r²SCAN-D4": -0.68, "B2GP-PLYP-D3(BJ)": -0.7, "CCSD(T)": -0.79}], "agreement": {"margin": 0.05, "all methods": {"on_each_member's_sign": {"agree": 3, "disagree": 0}, "on_each_pair's_order": {"agree": 3, "disagree": 0}}, "PBE0-D3(BJ) against ωB97M-V": {"on_each_member's_sign": {"agree": 3, "disagree": 0}, "on_each_pair's_order": {"agree": 3, "disagree": 0}, "mean_difference": 0.127, "mean_absolute_difference_as_percent_of_the_mean_size": 13.3, "mean_absolute_difference_in_changes_between_members_as_percent_of_their_mean_size": 1.2}, "r²SCAN-D4 against ωB97M-V": {"on_each_member's_sign": {"agree": 3, "disagree": 0}, "on_each_pair's_order": {"agree": 3, "disagree": 0}, "mean_difference": 0.1, "mean_absolute_difference_as_percent_of_the_mean_size": 10.5, "mean_absolute_difference_in_changes_between_members_as_percent_of_their_mean_size": 1.2}, "B2GP-PLYP-D3(BJ) against ωB97M-V": {"on_each_member's_sign": {"agree": 3, "disagree": 0}, "on_each_pair's_order": {"agree": 3, "disagree": 0}, "mean_difference": 0.113, "mean_absolute_difference_as_percent_of_the_mean_size": 11.9, "mean_absolute_difference_in_changes_between_members_as_percent_of_their_mean_size": 2.1}, "CCSD(T) against ωB97M-V": {"on_each_member's_sign": {"agree": 3, "disagree": 0}, "on_each_pair's_order": {"agree": 3, "disagree": 0}, "mean_difference": -0.01, "mean_absolute_difference_as_percent_of_the_mean_size": 1.1, "mean_absolute_difference_in_changes_between_members_as_percent_of_their_mean_size": 0.8}}}]}